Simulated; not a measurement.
{"formula": "BaSr7Ti8O24", "space_group": "Pm-3m", "property": "lattice thermal conductivity", "of": {"temperature_K": 300}, "method": {"name": "harmonic phonons by finite displacements in r²SCAN", "program": "Our DFT code for the forces and phonopy 4.13 for the interpolation, with our own scripts for the force constants and sums", "known_error": "In our tests of r²SCAN, 11 of 136 crystals with a measured structure had an imaginary mode, and in 7 crystals whose lowest mode was at 20i to 73i cm⁻¹, VASP's lay within 9 cm⁻¹ of it."}, "notes": ["The remaining notes are on the crystal's structure and ground state.", "The gap in r²SCAN is typically 20 to 30% too narrow, by our tests."], "caution": "Some of these results are doubtful; see the notes after them.", "values": {"conductivity_W_per_m_K": null}, "structure": {"cell": {"a": 7.836}, "sites": [["Ba", "1a", 0, 0, 0], ["Sr", "1b", 0.5, 0.5, 0.5], ["Sr", "3c", 0, 0.5, 0.5], ["Sr", "3d", 0.5, 0, 0], ["Ti", "8g", 0.2513, 0.2513, 0.2513], ["O", "12i", 0, 0.2532, 0.2532], ["O", "12j", 0.5, 0.2513, 0.2513]], "relaxed_in": "r²SCAN", "starting_structure": "a calculated one from the Materials Project"}, "ground_state": {"method": "r²SCAN", "program": "our DFT code", "energy_above_hull_meV_per_atom": 3, "magnetic_order": "none"}, "notes_on_the_results": {"notes": ["No conductivity was calculated, since the Boltzmann equation needs every phonon to be real.", "There are imaginary modes at 2 of the 4 wavevectors that were calculated. The lowest calculated mode is 107i cm⁻¹ at Γ. It has 64% of its kinetic energy on O and 33% on Ti. O moves furthest. So the crystal would distort at 0 K, unless zero-point motion prevents it. Heat can make such a structure stable, which harmonic phonons can't show."]}, "run_times": {"this_property": ["Our DFT code, r²SCAN single point (40 atoms, 4×4×4 k-mesh): 35 s on 4 vCPUs (AMD EPYC).", "Our DFT code, r²SCAN single point, 35 runs: from 30 s (40 atoms, 4×4×4 k-mesh) to 1.8 min (80 atoms, 32 k-points) on 16 vCPUs, summing to 35 min.", "Our DFT code, r²SCAN DFPT permittivity and Born charges with their ground state (40 atoms, 32 k-points, further k-points of its own for the field's response): 51 s on 16 vCPUs (AMD EPYC).", "phonopy, phonon spectrum and thermal properties from given force constants (40 atoms): 5 s on 4 vCPUs (AMD EPYC).", "phonopy, phonon density of states from given force constants (40 atoms): 2 s on 4 vCPUs (AMD EPYC).", "Together these used 9.6 vCPU-hours."]}}